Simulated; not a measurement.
{"fragment": "HF", "formula": "HF", "face": "MnP-type RhSi(011)", "about": "Part of a network of reactions for the thermal atomic layer deposition of RhSi on itself. The slab was cut from the crystal at rev-vdW-DF2's lattice (a = 5.570, b = 3.107, c = 6.393 Å), and is 7.0 Å thick, with its lowest 50% of atoms held and Si outermost. In rev-vdW-DF2 it had the lowest surface energy of 38 endings of 9 low-index faces that aren't polar, each in its smallest cell, at chemical potentials midway between those of the film's equilibria with its two neighbouring solids. In rev-vdW-DF2's tests of this slab with Cl, CO and an adatom, a finer k-mesh than the energies' moved an energy of adsorption by up to 0.02 eV (1.2%), and more held layers by 0.05 eV (3.8%), where the percentages are of those energies' mean size. The film is taken to be this form of the crystal, though it may grow in another, or be amorphous.", "method": "Plane-wave PAW DFT. rev-vdW-DF2 made the structures and vibrations, from starts that learned potentials proposed, and r²SCAN+rVV10, optB88-vdW and RPBE are single points on those structures. optB88-vdW is close kin to rev-vdW-DF2, so their agreement shows little, and RPBE has no dispersion, so it binds large fragments too weakly. A star marks what is adsorbed. Each fragment is alone in its cell on a clean face, where a film that grows is crowded and rough. Energies are electronic, with no zero-point energy unless they say so. The slab is Rh48Si48, with its lowest 48 atoms held, in a cell of 1.58 nm² by 22.5 Å, with a dipole correction. Its k-mesh is 2×2 shifted for structures and 2×2 shifted for energies, which are extrapolated from a Gaussian smearing of 0.2 eV. Each energy had a search for lower electronic states. rev-vdW-DF2's also tested for a magnet, and the other methods have spin only where it found one. Free molecules and solids were relaxed in rev-vdW-DF2 too, in cells and meshes of their own, and each method has one cutoff for them and the slab. Atoms count as bonded within 1.22 times the sum of their covalent radii plus 0.1 Å, and hollows of different stacking aren't told apart. Wavenumbers are with the slab held still, so by the reduced mass the stretch of a bond to one of its atoms is too low, by up to about half where that atom is much the lighter.", "search": "The learned potential PET-MAD relaxed 32 starts, which were made by docking it at random sites. It then tried 16 changes to the lowest. Another learned potential relaxed 48 more starts. DFT relaxed 5 of the proposed structures.", "known_errors": ["Against 9 binding energies of H, O and small molecules on Ru, Rh and Ir, derived from measurements, the mean absolute error was 0.33 eV (29% of the mean size) in rev-vdW-DF2, 0.49 (43%) in r²SCAN+rVV10, 0.33 (29%) in optB88-vdW and 0.29 (25%) in RPBE. In rev-vdW-DF2, all of them were too strong. RPBE's error is mostly that of NH₃ and two alkanes, which it binds too weakly or not at all. In rev-vdW-DF2, 7 differences between them of over 0.2 eV (0.61 on average) were 25% off, and 100% had the right sign. So rev-vdW-DF2 missed our pass mark (0.2 eV and 25%, with differences under 50% off and 85% right in sign). Trends between faces are barely tested. No measured case had a halogen, a precursor or a large ligand, or was on Mo or a compound.", "A random 75 early fragments were searched again, about three times as hard and from another seed. In rev-vdW-DF2 that found a state over 0.1 eV lower (3% of a mean formation energy) in 6 of them, by at most 0.8 eV. The larger ones among them had had about 50 to 65 starts on PET-MAD, where later ones have 112."], "first_starts_that_became_something_else_on_PET-MAD": {"F* + H*": 1}, "adsorption_energy_eV": {"reaction": "HF(g) → HF*", "rev-vdW-DF2": -0.31, "r²SCAN+rVV10": -0.35, "optB88-vdW": -0.33, "RPBE": -0.12, "range": "0.23 eV, 83% of their mean size (0.04 eV without RPBE)", "signs": "agree"}, "desorption": {"about": "Whole, by detailed balance with an ideal gas, assuming that every collision sticks with no barrier, on 15 sites a nm². It may react sooner. The adsorbate's atoms vibrate harmonically on a rigid slab, with imaginary modes and those under 50 cm⁻¹ raised to that, which understates the entropy of what is loosely bound.", "°C": [200, 300, 400], "rev-vdW-DF2_zero_point_change_on_adsorbing_eV": 0.03, "free_energy_of_adsorption_at_10_Pa_eV": {"rev-vdW-DF2": [0.62, 0.81, 1.0], "r²SCAN+rVV10": [0.58, 0.77, 0.95], "optB88-vdW": [0.6, 0.79, 0.97], "RPBE": [0.81, 1.0, 1.18]}, "log10_rate_constant_per_s": {"rev-vdW-DF2": [10.9, 11.3, 11.6], "r²SCAN+rVV10": [10.4, 11.0, 11.3], "optB88-vdW": [10.6, 11.1, 11.5], "RPBE": [12.9, 13.0, 13.0], "range": [2.5, 2.0, 1.7], "range_without_RPBE": [0.5, 0.3, 0.3]}}, "in_rev-vdW-DF2": {"bonded": "no bond to the slab", "bonds_to_the_slab_Å": "none, and the nearest contact is 2.48 Å", "own_bonds_Å": {"F1–H2": 0.95}, "bader_charge_e": -0.1, "bader_charges_e": {"F1": -0.73, "H2": 0.64}, "work_function_eV": {"clean": 4.84, "with_it": 5.18}, "largest_move_of_a_slab_atom_Å": 0.01, "wavenumbers_cm-1": "21 39 102 326 386 3446", "structure_Å": "F1 0.00 0.00 2.33; H2 -0.37 0.02 1.45"}, "run_times": ["a search for a fragment's poses with the learned potential PET-MAD (98 atoms): 181 s on 16 vCPUs (AMD EPYC).", "relaxations with a learned potential, and not DFT (98 atoms): 14 s on one shared H100.", "rev-vdW-DF2 relaxation of a slab, 6 runs (96 to 98 atoms): 34 to 590 s each on 16 vCPUs (AMD EPYC, Intel Xeon).", "rev-vdW-DF2 single point on a slab, with a search for lower electronic states, 3 runs (96 to 98 atoms): 20 to 789 s each on 16 vCPUs (AMD EPYC, Intel Xeon).", "r²SCAN+rVV10 single point on a slab, with a search for lower electronic states, 2 runs (96 to 98 atoms): 98 to 152 s each on 16 vCPUs (AMD EPYC).", "optB88-vdW single point on a slab, with a search for lower electronic states, 2 runs (96 to 98 atoms): 34 to 39 s each on 16 vCPUs (AMD EPYC).", "RPBE single point on a slab, with a search for lower electronic states, 2 runs (96 to 98 atoms): 19 to 34 s each on 16 vCPUs (AMD EPYC, Intel Xeon).", "rev-vdW-DF2 force constants of an adsorbate by finite differences in the DFT code (98 atoms): 387 s on 16 vCPUs (Intel Xeon)."]}